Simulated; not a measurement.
{"formula": "Tb2Ni2In", "space_group": "Cmmm", "property": "plasma frequency and Fermi velocity", "method": {"name": "r²SCAN", "program": "Our DFT code and BoltzTraP2 26.3.1", "known_error": "In our tests on 28 metals, its plasma frequencies missed the measured ones by 13% in the median and were mostly too high, most of all in the magnets Fe and FeSn, at 1.7 and 2.6 times the measured."}, "notes": ["BoltzTraP2 interpolated the bands from 860 irreducible k-points. The sums over the Fermi surface are at 300 K, without spin–orbit coupling. The plasma frequency is Drude's, unscreened. All electrons are taken to have one mean free path λ, which isn't calculated. Correlations that make electrons heavier are left out.", "The remaining notes are on the crystal's structure and ground state.", "Tb is calculated as trivalent, with its 4f electrons held in the core, so their moment and levels are left out. Its PAW file is pslibrary's, regenerated with an added f projector that was set by agreement with VASP."], "structure": {"cell": {"a": 3.866, "b": 14.235, "c": 3.689}, "sites": [["Tb", "4i", 0, 0.1377, 0], ["Ni", "4j", 0, 0.2998, 0.5], ["In", "2c", 0.5, 0, 0.5]], "relaxed_in": "r²SCAN", "starting_structure": "a calculated one from the Materials Project"}, "values": {"plasma_frequency_eV": 4.36, "rms_fermi_velocity_1e5_m_per_s": 5.28, "resistivity_times_mean_free_path_1e-16_ohm_m2": 14.4, "lowest_plasma_frequency_eV": 2.75, "highest_plasma_frequency_eV": 5.21, "resistivity_times_mean_free_path_along_best_axis_1e-16_ohm_m2": 10.2, "resistivity_times_mean_free_path_along_worst_axis_1e-16_ohm_m2": 30.3}, "ground_state": {"method": "r²SCAN", "program": "our DFT code", "energy_above_hull_meV_per_atom": 0, "magnetic_order_without_4f_moments": "none"}, "notes_on_the_results": {"notes": ["The plasma frequency is 5.21 eV along a, 4.74 along c and 2.75 along b, with a root mean square of 4.36.", "The resistivity times λ is 10.2 × 10⁻¹⁶ Ω m² along a, 12.9 along c and 30.3 along b, with a harmonic mean of 14.4."]}, "run_times": {"this_property": ["Our DFT code, r²SCAN single point with band energies, 4 runs (5 atoms, 448 k-points): from 16 s (bands at 138 k-points) to 25 s (bands at 335 k-points) on 4 vCPUs (AMD EPYC), summing to 78 s.", "Our DFT code, r²SCAN single point with band energies (5 atoms, 448 k-points, bands at 860 k-points): 11 s on 16 vCPUs (AMD EPYC).", "BoltzTraP2, band interpolation and Boltzmann transport, 3 runs (5 atoms, 6 bands): from 4 s (138 irreducible k-points) to 10 s (860 irreducible k-points) on 4 vCPUs (Intel Xeon), summing to 19 s.", "Together these used 9.4 vCPU-minutes."]}}